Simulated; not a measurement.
{"formula": "Cu2TcBr6", "space_group": "R-3", "property": "relaxed structure and formation energy", "method": {"name": "r²SCAN+rVV10", "program": "dft", "known_error": "On layered crystals in our tests, it missed measured formation enthalpies by 0.08 eV per atom and volumes by 1.9% on average. Its competing phases and elements may have used any of our builds. Put on one zero, their energies agreed within 0.13 meV per atom in nine of ten, but about one magnetic run in fifty ended in another state."}, "notes": ["DFT took every step of the relaxation. No distortion of lower symmetry was looked for, except any that an order of spins or orbitals brings, so the crystal may be unstable against one.", "The hull is built from a list of measured and predicted phases of these elements, in the same method. Most of those were relaxed by a learned potential and then loosely by DFT, which in a few left the potential's cell as it was.", "In our tests the cohesive energies of 22 transition metals missed by 0.4 eV per atom on average, and a compound carries its elements' errors in proportion.", "The density takes Tc's mass number as 98.", "The formation energy is relative to fcc Cu, hcp Tc and solid Br₂.", "Our list of phases has no other structure of this formula, so none was compared.", "r²SCAN binds monovalent Cu in halides too weakly against divalent Cu and the metal, by 0.3 to 0.5 eV for each Cu atom in our tests against measurement. So it makes the real CuCl, CuBr and CuI unstable, and halides with less Cu too stable.", "Technetium has no stable isotope, so this crystal is radioactive.", "Its gap is called direct or indirect in the zone of the magnetic cell, which is twice as large as the crystal's primitive cell and folds its bands.", "Without a U, the gap in r²SCAN+rVV10 of a compound with moments on an open d shell can be several times too narrow.", "r²SCAN+rVV10 can choose the wrong magnetic order, or give one to a crystal that really has none."], "caution": "Some of these results are doubtful; see the notes after them.", "structure": {"cell": {"a": 6.541, "c": 18.282}, "sites": [["Cu", "6c", 0, 0, 0.2599], ["Tc", "3a", 0, 0, 0], ["Br", "18f", 0.0191, 0.322, 0.0812]], "relaxed_in": "r²SCAN+rVV10", "before_relaxation": {"source": "a calculated one, made by putting other elements into a structure from the Materials Project or the Crystallography Open Database and relaxing it with the learned potential PET-OMat", "space_group": "R-3", "cell": {"a": 6.718, "c": 19.996}, "sites": [["Cu", "6c", 0, 0, 0.2696], ["Tc", "3a", 0, 0, 0], ["Br", "18f", 0.0034, 0.3075, 0.0752]]}}, "values": {"formation_energy_eV_per_atom": -0.477, "energy_above_hull_meV_per_atom": 0, "cohesive_energy_eV_per_atom": 3.12, "band_gap_eV": 0.71, "gap_is_direct": false, "least_direct_gap_eV": 0.76, "density_g_per_cm3": 5.18, "volume_Å3_per_atom": 25.09, "magnetic_order": "antiferromagnetic", "kind_of_order_is_decided_in_this_method": true, "net_moment_μB_per_formula_unit": 0.0, "dimensions_of_bonding": 2, "is_polar": false, "nearest_neighbours_Å": {"Cu–Br": 2.35, "Tc–Br": 2.53}, "neighbours": {"Cu": "3 Br at 2.35 Å [CuBr₃ trigonal plane]", "Tc": "6 Br at 2.53 Å [TcBr₆ octahedron]", "Br": "1 Cu at 2.35 Å and 1 Tc at 2.53 Å (Cu–Br–Tc 110°)"}, "lowest_mixture_of_other_formulas": [{"formula": "Cu3Br4", "space_group": "P-43m", "share_of_atoms": 0.511, "formation_energy_eV_per_atom": -0.405, "structure_is_from": "OQMD"}, {"formula": "TcBr4", "space_group": "Pbca", "share_of_atoms": 0.373, "formation_energy_eV_per_atom": -0.566, "structure_is_from": "the Materials Project"}, {"formula": "CuTc12Br25", "space_group": "P1", "share_of_atoms": 0.116, "formation_energy_eV_per_atom": -0.478, "structure_is_by_analogy": true}], "energy_above_that_mixture_meV_per_atom": -4}, "notes_on_the_results": {"notes": ["Through its 3 Br, Cu shares corners with 3 Tc. Through its 6 Br, Tc shares corners with 6 Cu.", "The strongest bonds, judged by their lengths, form layers, and the shortest contact between those is Br–Br at 3.80 Å.", "Started from a learned potential's guess instead, DFT relaxes the crystal into another form, which isn't clearly lower.", "A non-collinear magnetic order, of which none was calculated, is likely to be lower.", "In its magnetic order, a distortion strains the crystal by up to 0.2% and shifts atoms by up to 0.01 Å, which is averaged out in the structure that is given."]}, "run_times": {"relaxation_and_ground_state": ["r²SCAN+rVV10 single point, 7 runs (9 atoms, spin-polarised): from 6 s to 18 s (both of those: 50 k-points) on 4 vCPUs, summing to 98 s.", "r²SCAN+rVV10 single point, 3 runs (18 atoms, 64 k-points, spin-polarised, light settings): 3 s each on one H100 GPU, summing to 9 s.", "r²SCAN+rVV10 relaxation, 3 runs (9 atoms, spin-polarised): from 3 s (200 k-points, 2 steps) to 5 s (196 k-points, 8 steps) on one H100 GPU, summing to 12 s.", "r²SCAN+rVV10 relaxation, 2 runs (9 atoms, spin-polarised): 14 s (50 k-points, 5 steps) and 27 s (98 k-points, 6 steps) on 4 vCPUs (Intel Xeon 6975P-C).", "r²SCAN+rVV10 relaxation (9 atoms, 50 k-points, spin-polarised, 2 steps): 8 s on 16 vCPUs (Intel Xeon).", "r²SCAN+rVV10 single point, 8 runs (9 atoms, light settings): from 6 s (98 k-points) to 17 s (5×5×5 k-mesh, spin-polarised) on 4 vCPUs (AMD EPYC), summing to 86 s.", "r²SCAN+rVV10 single point, 16 runs (spin-polarised, light settings): from 6 s to 20 s (both of those: 18 atoms, 64 k-points) on 16 vCPUs (AMD EPYC), summing to 3.0 min.", "r²SCAN+rVV10 relaxation, 2 runs (18 atoms, spin-polarised): 34 s (216 k-points, 4 steps) and 47 s (100 k-points, 5 steps) on 16 vCPUs (AMD EPYC).", "r²SCAN+rVV10 single point with band energies, 2 runs (18 atoms, 100 k-points, spin-polarised): 23 s (bands at 29 k-points) and 42 s (bands at 132 k-points) on 16 vCPUs (AMD EPYC).", "Together these used 1.7 vCPU-hours and 21 s of an H100."]}}